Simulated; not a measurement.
{"formula": "SrMo2(PO4)3", "space_group": "P-1", "property": "dielectric response", "method": {"name": "r²SCAN+U (U = 2.7 eV on Mo) finite displacements for the vibrations and the Born charges, by forces and Berry phases, and HSE06 perturbation theory for the electronic permittivity, at 0 K, in its magnetic order", "program": "dft", "known_error": "In our tests of this method on magnetic insulators in which HSE06 gave a value, most of them with a U, the electronic permittivity was typically 5% from the measured one (12 crystals, whose mean errors reached 10%), and the static one typically 7% (15, many measured at room temperature, whose mean errors reached 21%), but no tested crystal had a moment on a 4d or 5d metal."}, "notes": ["Perturbation theory here doesn't take r²SCAN with spin, so the electronic permittivity is HSE06's, on the same structure.", "The indices and the reflectance, at normal incidence, hold well below the gap and above the vibrations, and the polarisability is by Clausius and Mossotti's relation. A single permittivity is a mean over directions, and the single index and the reflectance follow from the mean electronic permittivity. The principal indices are listed lowest first, and the birefringence is their spread.", "Tensors have x along a and y in the plane of a and b, and a Born tensor is that of the atom at its site's listed position, with a row for each direction of the field. An element's sites are numbered in the structure's order.", "The listed frequencies are harmonic, at Γ and transverse, with each degenerate set given once. Stability away from Γ wasn't calculated.", "The remaining notes are on the crystal's structure and ground state.", "The gap in r²SCAN+U may be too narrow, but a U on Mo or W can also open a gap in a crystal that is really a metal.", "r²SCAN+U can choose the wrong magnetic order, or give one to a crystal that really has none.", "With a U, an order of the d orbitals can distort a crystal far more than it really does."], "caution": "Some of these results are doubtful; see the notes after them.", "values": {"static_permittivity": 9.51, "electronic_permittivity": 3.15, "ionic_permittivity": 6.36, "refractive_index": 1.77, "principal_refractive_indices": [1.738, 1.769, 1.817], "birefringence": 0.08, "reflectance_below_the_gap": 0.078, "electronic_polarisability_Å3_per_formula_unit": 24.6, "static_permittivity_tensor": [[10.6, 0.7, -0.36], [0.7, 10.2, 0.02], [-0.36, 0.02, 7.69]], "electronic_permittivity_tensor": [[3.12, 0.04, -0.05], [0.04, 3.04, 0.04], [-0.05, 0.04, 3.29]], "born_charges_e": [{"site": "Sr1", "mean": 2.69, "tensor": [[2.22, 0.06, -0.09], [-0.14, 2.37, 0.09], [0.02, 0.01, 3.47]]}, {"site": "Sr2", "mean": 2.61, "tensor": [[2.41, 0.03, 0.05], [0.07, 2.37, -0.03], [-0.02, 0, 3.05]]}, {"site": "Mo1", "mean": 5.19, "tensor": [[5.34, 0.7, -0.19], [-0.02, 4.96, 0.38], [-0.35, 0.34, 5.26]]}, {"site": "Mo2", "mean": 3.65, "tensor": [[3.49, 0.05, -0.06], [-0.07, 3.47, 0.05], [-0.01, 0, 3.99]]}, {"site": "P1", "mean": 4.23, "tensor": [[4.53, -0.11, -0.59], [0.49, 4.11, -0.03], [0.24, 0.59, 4.06]]}, {"site": "P2", "mean": 4.17, "tensor": [[4.12, -0.25, 0.26], [0.66, 4.36, 0.51], [0.47, -0.32, 4.03]]}, {"site": "P3", "mean": 4.16, "tensor": [[4.39, -0.61, 0.06], [0.14, 4.2, -0.35], [-0.77, -0.02, 3.91]]}, {"site": "O1", "mean": -2.11, "tensor": [[-2.89, -0.16, 1.82], [-0.19, -1.02, 0.11], [1.34, -0.03, -2.4]]}, {"site": "O2", "mean": -2.04, "tensor": [[-1.28, 0.72, -0.31], [0.69, -3.07, 0.5], [-0.37, 0.72, -1.78]]}, {"site": "O3", "mean": -2.19, "tensor": [[-2.18, -1.42, -0.46], [-1.18, -2.5, -0.7], [-0.49, -0.89, -1.9]]}, {"site": "O4", "mean": -1.82, "tensor": [[-2.18, 0.07, -0.98], [-0.15, -1.07, 0.02], [-1.11, 0.15, -2.23]]}, {"site": "O5", "mean": -2.15, "tensor": [[-1.5, -0.74, -0.81], [-0.89, -2.44, -1.67], [-0.8, -1.26, -2.5]]}, {"site": "O6", "mean": -1.96, "tensor": [[-1.8, 1.11, 0.42], [0.85, -2.41, -0.32], [0.42, -0.73, -1.66]]}, {"site": "O7", "mean": -1.82, "tensor": [[-1.29, -0.33, 0.49], [-0.54, -1.94, 0.81], [0.63, 0.86, -2.23]]}, {"site": "O8", "mean": -2.22, "tensor": [[-3.55, 0.32, 0.94], [0.43, -1.13, -0.11], [1.21, -0.12, -1.97]]}, {"site": "O9", "mean": -1.96, "tensor": [[-1.42, 0.74, -0.85], [0.74, -2.19, 1.41], [-0.52, 1.05, -2.25]]}, {"site": "O10", "mean": -1.95, "tensor": [[-3.13, -0.06, -0.43], [-0.39, -1.07, -0.19], [-0.79, -0.01, -1.67]]}, {"site": "O11", "mean": -1.86, "tensor": [[-1.46, 0.68, 0.57], [0.38, -1.83, -0.91], [0.44, -1.04, -2.27]]}, {"site": "O12", "mean": -1.98, "tensor": [[-1.5, -0.75, 0.15], [-0.9, -2.79, 0.47], [0.47, 0.71, -1.65]]}], "infrared_active_frequencies_cm-1": [45, 53, 69, 77, 100, 107, 112, 146, 152, 156, 162, 175, 194, 198, 210, 212, 214, 232, 238, 259, 260, 293, 310, 315, 330, 340, 364, 381, 386, 418, 440, 441, 464, 531, 536, 542, 547, 554, 558, 636, 658, 660, 914, 952, 998, 1014, 1019, 1029, 1036, 1048, 1097, 1107, 1174, 1192], "permittivity_that_each_adds": [0.71, 0.81, 0.41, 0.39, 0.07, 0.01, 0.02, 0.07, 0.08, 0.18, 0.03, 0.15, 0.08, 0.03, 0.1, 0.07, 0.05, 0.06, 0.01, 0.04, 0.03, 0.05, 0.09, 0.04, 0.47, 0.41, 0.52, 0.13, 0.07, 0.04, 0.0, 0.0, 0.0, 0.02, 0.02, 0.01, 0.01, 0.01, 0.01, 0.07, 0.01, 0.01, 0.17, 0.21, 0.15, 0.04, 0.15, 0.01, 0.03, 0.06, 0.03, 0.03, 0.02, 0.04], "other_optical_frequencies_cm-1": [72, 80, 126, 134, 142, 144, 149, 152, 155, 169, 172, 195, 207, 219, 227, 242, 264, 279, 291, 295, 303, 346, 346, 369, 400, 408, 409, 452, 455, 465, 535, 538, 550, 561, 569, 574, 644, 645, 686, 921, 950, 981, 1011, 1024, 1031, 1046, 1060, 1088, 1103, 1111, 1191], "highest_polar_longitudinal_frequency_cm-1": 1245}, "structure": {"cell": {"a": 8.557, "b": 8.59, "c": 9.138, "alpha": 62.22, "beta": 89.88, "gamma": 60.33}, "sites": [["Sr", "1a", 0, 0, 0], ["Sr", "1f", 0.5, 0, 0.5], ["Mo", "2i", 0.1462, 0.7071, 0.4432], ["Mo", "2i", 0.3534, 0.2961, 0.0561], ["P", "2i", 0.039, 0.5019, 0.252], ["P", "2i", 0.2465, 0.7912, 0.7527], ["P", "2i", 0.459, 0.7875, 0.251], ["O", "2i", 0.0057, 0.3826, 0.4239], ["O", "2i", 0.1025, 0.0036, 0.7353], ["O", "2i", 0.1035, 0.6327, 0.2715], ["O", "2i", 0.1348, 0.3392, 0.9039], ["O", "2i", 0.1861, 0.807, 0.5848], ["O", "2i", 0.2019, 0.326, 0.2376], ["O", "2i", 0.2452, 0.6211, 0.9129], ["O", "2i", 0.2619, 0.8339, 0.2732], ["O", "2i", 0.389, 0.4143, 0.584], ["O", "2i", 0.4383, 0.7635, 0.7595], ["O", "2i", 0.4628, 0.7779, 0.0891], ["O", "2i", 0.4683, 0.9681, 0.2361]], "relaxed_in": "r²SCAN+U (U = 2.7 eV on Mo)", "starting_structure": "a calculated one from the Materials Cloud three-dimensional crystals database, as copied in the data set Massive Atomic Diversity"}, "ground_state": {"method": "r²SCAN+U", "program": "dft", "energy_above_hull_meV_per_atom": 0, "magnetic_order": "ferrimagnetic"}, "notes_on_the_results": {"notes": ["Of the 6.36 that the ions add to the mean permittivity, 0.81 comes from the vibration at 53 cm⁻¹ (kinetic energy 77% Sr and 15% O), 0.71 from that at 45 cm⁻¹ (78% Sr and 14% O) and 0.52 from that at 364 cm⁻¹ (61% O and 34% Mo). The polar vibrations' mean frequency, weighted by what each adds and taken over inverse squares, is 86 cm⁻¹.", "The lowest optical vibration's kinetic energy is 78% Sr and 14% O, and the highest one's 63% O and 37% P.", "Where the gap without exact exchange is narrow or closed, as it is here, HSE06's electronic permittivity can be far off.", "Whether it has a gap depends on its magnetic state, since it is a metal in at least one other that was tried.", "The structure's symmetry forbids piezoelectricity.", "For comparison, the crystal was relaxed again and calculated wholly in PBEsol, with a U of 4.38 eV on Mo. Its volume there is 0.3% larger. That gives a mean electronic permittivity of 3.40 and a static one of 9.59, with the lowest vibration at 47 cm⁻¹. That relaxation, and any run in PBEsol with phonons or Berry phases, count in this record's times, but not in its values.", "The remaining notes are on the crystal's structure and ground state.", "The crystal's relaxation began in space group R-3c with 36 atoms in the primitive cell, and didn't keep that symmetry.", "Against the structure on which the magnetic orders were first compared, the lowest one's relaxation strains the crystal by up to 1.7% and shifts atoms by up to 0.31 Å."]}, "run_times": {"this_property": ["r²SCAN+U finite-difference Γ-point phonons with their ground state (36 atoms, 48 k-points, spin-polarised): 3.2 h on 16 vCPUs (AMD EPYC).", "r²SCAN+U single point with Berry-phase polarisation, 109 runs (36 atoms, 4×4×4 k-mesh, spin-polarised): 3.5 to 8.8 min each on 16 vCPUs (AMD EPYC), summing to 8.3 h.", "HSE06 single point (36 atoms, 12 k-points, spin-polarised): 7.3 min on 16 vCPUs (AMD EPYC).", "HSE06 DFPT permittivity and Born charges with their ground state (36 atoms, 12 k-points, spin-polarised): 57 min on 32 vCPUs (AMD EPYC).", "PBEsol+U single point, 4 runs (spin-polarised): from 24 s (72 atoms, 12 k-points) to 89 s (72 atoms, 48 k-points) on 16 vCPUs (AMD EPYC), summing to 3.1 min.", "PBEsol+U search for the lowest filling of the orbitals (72 atoms, 4 k-points, spin-polarised, light settings): 3.7 min on 16 vCPUs (AMD EPYC).", "PBEsol+U relaxation (72 atoms, 12 k-points, spin-polarised, 11 steps): 1.7 min on 16 vCPUs (AMD EPYC).", "PBEsol+U single point with band energies, 2 runs (36 atoms, 100 k-points, spin-polarised): 73 s (bands at 82 k-points) and 78 s (bands at 120 k-points) on 16 vCPUs (AMD EPYC).", "PBEsol+U DFPT Γ-point phonons, permittivity and Born charges with their ground state (36 atoms, 48 k-points, 4×4×4 k-mesh for the field's response in a reduced basis, spin-polarised): 3.8 h on 16 vCPUs (AMD EPYC).", "Together these used 280 vCPU-hours."]}}